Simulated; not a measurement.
{"formula": "CaLaPtGe2", "space_group": "C2/m", "property": "vacancy", "of": {"defect": "Ca vacancy", "charge": 0}, "method": {"name": "r²SCAN supercell, relaxed in a fixed cell", "program": "dft", "known_error": "In 25 pure metals the vacancy's energy was 0.3 eV from the measured one on average and up to 1.1 eV off; no alloy or metallic compound was checked, and of magnetic compounds only two oxides, whose O vacancies were 0.3 and 0.9 eV too high."}, "notes": ["It is in a supercell of 50 atoms that repeats every 11.1 Å.", "In the compound the chemical potential of Ca is at most its element's, and wherever it is lower, the vacancy costs less by as much.", "The values leave out spin–orbit coupling."], "caution": "The crystal's structure or ground state is in some doubt; see the notes after the results.", "values": {"formation_energy_with_its_atom_put_in_its_element_eV": 3.19, "the_same_with_no_atom_moved_eV": 3.37, "element_as": "fcc Ca (space group Fm-3m)", "change_of_net_moment_muB": 0.0}, "structure": {"cell": {"a": 11.084, "b": 4.356, "c": 11.511, "beta": 121.44}, "sites": [["Ca", "4i", 0.1958, 0, 0.1017], ["La", "4i", 0.0548, 0, 0.3469], ["Pt", "4i", 0.25, 0, 0.6874], ["Ge", "4i", 0.3712, 0, 0.4159], ["Ge", "4i", 0.4964, 0, 0.1105]], "relaxed_in": "r²SCAN", "starting_structure": "a calculated one from the Open Quantum Materials Database"}, "ground_state": {"method": "r²SCAN", "program": "dft", "energy_above_hull_meV_per_atom": 0, "magnetic_order": "none"}, "notes_on_the_results": {"notes": ["Relaxing moves the nearest atoms: 2 Pt by 0.03 Å outwards; 6 Ge by between 0.12 Å inwards and 0.16 Å outwards.", "A learned potential (PET-OMat) gave DFT its first guess, and found no other low minimum by pushing the atoms around this vacancy.", "The remaining notes are on the crystal's structure and ground state.", "The crystal's relaxation moved far from the starting structure."]}, "run_times": {"this_property": ["The learned potential PET-OMat, relaxations of a supercell with a vacancy (49 atoms, 1 defect position): 36 s on 16 vCPUs (AMD EPYC).", "r²SCAN relaxation in a fixed cell, 2 runs (20 k-points, 5 steps): 43 s (49 atoms) and 96 s (50 atoms) on 16 vCPUs.", "r²SCAN single point, 5 runs: from 43 s (49 atoms, 20 k-points) to 2.6 min (49 atoms, 20 k-points, spin-polarised) on 16 vCPUs, summing to 6.9 min.", "r²SCAN single point (10 atoms, 100 k-points): 24 s on 4 vCPUs (Intel Xeon).", "Together these used 2.6 vCPU-hours.", "Its runs, timed or not, include those on the perfect crystal, but not any shared ones behind its element's energy."]}}